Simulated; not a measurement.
{"formula": "FeTh2Se5", "space_group": "C2/c", "property": "electronic permittivity and Born charges", "method": {"name": "HSE06 perturbation theory, with the ions held, on the structure from r²SCAN, in its magnetic order", "program": "dft", "known_error": "In our tests of HSE06 on 15 magnetic insulators, beside four in which it gave no value or didn't finish, the electronic permittivity was typically 6% from the measured one, and no crystal's mean error was much over 10%, except in two compounds of Eu, whose values were 20 and 51% too high."}, "notes": ["The indices and the reflectance, at normal incidence, hold well below the gap and above the vibrations, and the polarisability is by Clausius and Mossotti's relation. A single permittivity is a mean over directions, and the single index and the reflectance follow from the mean electronic permittivity. The principal indices are listed lowest first, and the birefringence is their spread.", "Tensors have x along a and y in the plane of a and b, and a Born tensor is that of the atom at its site's listed position, with a row for each direction of the field. An element's sites are numbered in the structure's order.", "The structure's stability wasn't tested in HSE06.", "The values leave out spin–orbit coupling.", "The remaining notes are on the crystal's structure and ground state.", "r²SCAN can choose the wrong magnetic order, or give one to a crystal that really has none."], "caution": "Some of these results are doubtful; see the notes after them.", "values": {"electronic_permittivity": 8.99, "refractive_index": 3.0, "principal_refractive_indices": [2.945, 2.999, 3.052], "birefringence": 0.107, "reflectance_below_the_gap": 0.25, "electronic_polarisability_Å3_per_formula_unit": 34.3, "electronic_permittivity_tensor": [[9.25, 0, 0.12], [0, 8.67, 0], [0.12, 0, 9.05]], "born_charges_e": [{"site": "Fe", "mean": 2.23, "tensor": [[2.44, -0.42, 0.08], [-0.21, 2.05, -0.19], [0.12, -0.12, 2.19]]}, {"site": "Th", "mean": 5.83, "tensor": [[5.66, 0.08, 0.07], [0.18, 5.68, 0.47], [0.02, -0.1, 6.17]]}, {"site": "Se1", "mean": -2.78, "tensor": [[-2.52, 0, -0.41], [0, -2.33, 0], [-0.6, 0, -3.49]]}, {"site": "Se2", "mean": -2.84, "tensor": [[-2.81, 0.13, 0.03], [0.1, -2.99, -1.02], [0.11, -1.2, -2.73]]}, {"site": "Se3", "mean": -2.72, "tensor": [[-2.81, -0.64, 0.06], [-0.7, -2.55, -0.31], [0.11, -0.21, -2.79]]}]}, "structure": {"cell": {"a": 15.696, "b": 6.742, "c": 7.523, "beta": 97.34}, "sites": [["Fe", "4c", 0.25, 0.25, 0], ["Th", "8f", 0.1067, 0.219, 0.5821], ["Se", "4e", 0, 0.0785, 0.25], ["Se", "8f", 0.0908, 0.3773, 0.9327], ["Se", "8f", 0.2206, 0.0771, 0.312]], "relaxed_in": "r²SCAN", "starting_structure": "a calculated one from the Materials Project"}, "ground_state": {"method": "r²SCAN", "program": "dft", "energy_above_hull_meV_per_atom": 28, "magnetic_order": "antiferromagnetic"}, "notes_on_the_results": {"notes": ["Where the gap without exact exchange is narrow or closed, as it is here, HSE06's electronic permittivity can be far off.", "The remaining notes are on the crystal's structure and ground state.", "Without a U, the gap in r²SCAN of a compound with moments on an open d shell can be several times too narrow."]}, "run_times": {"this_property": ["HSE06 single point (16 atoms, 30 k-points, spin-polarised): 84 s on 16 vCPUs (AMD EPYC).", "HSE06 DFPT permittivity and Born charges with their ground state (16 atoms, 30 k-points, further k-points of its own for the field's response, spin-polarised): 41 min on 32 vCPUs (Intel Xeon).", "Together these used 22 vCPU-hours."]}}